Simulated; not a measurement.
{"step": "CH2CHNCH* → CHCHNCH* + H*", "face": "NiAl(100)", "about": "Part of a network of reactions for the thermal atomic layer deposition of NiAl on itself. The slab was cut from the crystal at rev-vdW-DF2's lattice (a = 2.881 Å), and is 8.6 Å thick, with its lowest 57% of atoms held and Al outermost. In rev-vdW-DF2 its surface energy is 26% above that of the lowest face that was tried, (110), at chemical potentials midway between those of the film's equilibria with its two neighbouring solids. In rev-vdW-DF2's tests of this slab with Cl, CO and an adatom, a finer k-mesh than the energies' moved an energy of adsorption by up to 0.02 eV (1.4%), a wider cell (where the site was the same) by 0.007 eV (0.4%), and more held layers by 0.03 eV (1.9%), where the percentages are of those energies' mean size.", "method": "Plane-wave PAW DFT in our DFT code. rev-vdW-DF2 made the structures and vibrations, from starts that learned potentials proposed, and r²SCAN+rVV10, optB88-vdW and RPBE are single points on those structures. optB88-vdW is close kin to rev-vdW-DF2, so their agreement shows little, and RPBE has no dispersion, so it binds large fragments too weakly. A star marks what is adsorbed. Each fragment is alone in its cell on a clean face, where a film that grows is crowded and rough. Energies are electronic, with no zero-point energy unless they say so. The slab is Al48Ni36, with its lowest 48 atoms held, in a cell of 1.00 nm² by 25 Å, with a dipole correction. Its k-mesh is 2×2 shifted for structures and 3×3 shifted for energies, which are extrapolated from a Gaussian smearing of 0.2 eV. Each energy had a search for lower electronic states. rev-vdW-DF2's also tested for a magnet, and the other methods have spin only where it found one. Wavenumbers are with the slab held still, so by the reduced mass the stretch of a bond to one of its atoms is too low, by up to about half where that atom is much the lighter. Reactants and products are each at their lowest found, and apart, from runs that aren't among those timed here. Atoms count as bonded within 1.22 times the sum of their covalent radii plus 0.1 Å, and hollows of different stacking aren't told apart.", "search": "The learned potential PET-MAD began 18 scans and 40 guesses with the bonds half made, and refined the lowest, which it also tried at 24 other places. Another learned potential climbed from 32 copies of the lowest tops. DFT tried 1 of the lowest paths, and a lower one may exist. Moves between sites and conformers are taken to be faster than the step. One calculator jumped between all these structures, which is the likely cause of any warning on its trajectory's energy.", "known_errors": ["Against 15 barriers of small molecules on Ru, Rh, Ir and NiAl, derived from measurements (three are those of functionals that match molecular beams, one of them RPBE), the mean absolute error was 0.41 eV (46% of the mean size) in rev-vdW-DF2, 0.50 (55%) in r²SCAN+rVV10, 0.35 (39%) in optB88-vdW and 0.16 (18%) in RPBE. On average rev-vdW-DF2 put the 7 from the gas 0.56 eV (77%) too low, the 5 splittings on the surface 0.29 eV (31%) too low and the 3 recombinations 0.28 eV (22%) too high. In rev-vdW-DF2, 29 differences between them of over 0.2 eV (0.87 on average) were 58% off, and 86% had the right sign. So rev-vdW-DF2 missed our pass mark (0.2 eV and 25%, with differences under 50% off and 85% right in sign). RPBE met it. Trends between faces are barely tested. No measured case had a halogen, a precursor or a large ligand, or was on Mo or a silicide.", "A random 162 steps were searched again on PET-MAD alone, about three times as hard and from another seed. In rev-vdW-DF2 its top was over 0.1 eV lower (about 14% of a typical barrier) in 24, and that much higher in 11. Only 10 of the lower ones were converged saddles that lead to the products, and those were at most 0.5 eV lower.", "As a test of the program alone, VASP made r²SCAN+rVV10 single points on the same structures for 1099 steps of smaller fragments without spin. Its barriers differed from our DFT code's by a mean 0.004 eV (0.6% of their mean size), and by at most 0.03."], "outcome": "The top is a saddle that was converged on DFT's forces, with a negative curvature along its mode. DFT relaxations from its two sides gave the structures before and after it. Those could stop at 0.05 eV/Å, so either may be a shelf and no true minimum.", "top_above_the_reactants_eV": {"rev-vdW-DF2": 0.76, "r²SCAN+rVV10": 0.86, "optB88-vdW": 0.75, "RPBE": 0.84, "range": "0.11 eV, 14% of their mean size (0.11 eV without RPBE)"}, "reaction_energy_eV": {"rev-vdW-DF2": -0.27, "r²SCAN+rVV10": -0.3, "optB88-vdW": -0.33, "RPBE": -0.21, "range": "0.12 eV, 43% of their mean size (0.06 eV without RPBE)", "signs": "agree"}, "rates": {"about": "By transition-state theory, at kT/h over the highest in free energy of the top and the two sides, with no tunnelling, diffusion or count of equivalent paths. Where two fragments meet, a constant is per site, and is to be multiplied by both coverages. The adsorbate's atoms vibrate harmonically on a rigid slab, with imaginary modes and those under 50 cm⁻¹ raised to that, which understates the entropy of what is loosely bound.", "°C": [200, 300, 400], "forward": {"rev-vdW-DF2_zero_point_change_to_the_top_eV": -0.23, "rev-vdW-DF2_prefactor_over_the_top_at_300_°C_per_s": "8.1e+12", "log10_rate_constant_per_s": {"rev-vdW-DF2": [7.1, 8.2, 9.0], "r²SCAN+rVV10": [6.1, 7.3, 8.2], "optB88-vdW": [7.3, 8.4, 9.1], "RPBE": [6.3, 7.6, 8.4], "range": [1.2, 1.1, 0.9], "range_without_RPBE": [1.2, 1.1, 0.9]}}, "backward": {"rev-vdW-DF2_zero_point_change_to_the_top_eV": -0.05, "rev-vdW-DF2_prefactor_over_the_top_at_300_°C_per_s": "5.3e+12", "log10_rate_constant_per_s": {"rev-vdW-DF2": [2.2, 4.0, 5.4], "r²SCAN+rVV10": [0.7, 2.9, 4.3], "optB88-vdW": [1.7, 3.7, 5.0], "RPBE": [2.0, 3.9, 5.2], "range": [1.5, 1.1, 1.1], "range_without_RPBE": [1.5, 1.1, 1.1]}}}, "in_rev-vdW-DF2": {"apart": {"CH2CHNCH*": "C to 2 Al; N to 1 Al; C to 1 Al (×2)", "CHCHNCH*": "C to 2 Al (×2); N to 2 Al", "H*": "H to 1 Al"}, "along_the_path": {"before": {"eV_against_the_top_on_the_structures_mesh": -0.74, "parting_C6–H8_Å": 1.11, "bonded": "C to 2 Al; N to 2 Al; C to 1 Al (×2)"}, "top": {"eV_against_the_top_on_the_structures_mesh": 0.0, "parting_C6–H8_Å": 1.55, "bonded": "C to 2 Al; N to 2 Al; C to 1 Al; H to 1 Al"}, "after": {"eV_against_the_top_on_the_structures_mesh": -0.7, "parting_C6–H8_Å": 3.08, "bonded": "C to 2 Al (×2); N to 2 Al; C to 1 Al; H to 1 Al"}}, "at_the_top": {"bonds_to_the_slab_Å": {"C1–Al(s)": [2.09, 2.1], "N3–Al(s)": [1.99, 2.01], "C6–Al(s)": [2.08], "H8–Al(s)": [1.81]}, "own_bonds_Å": {"C1–H2": 1.1, "C1–N3": 1.51, "N3–C4": 1.41, "C4–H5": 1.1, "C4–C6": 1.4, "C6–H7": 1.1}, "bader_charge_e": -3.16, "bader_charges_e": {"C1": -0.94, "H2": 0.01, "N3": -1.53, "C4": 0.28, "H5": 0.04, "C6": -0.64, "H7": 0.02, "H8": -0.41}, "work_function_eV": {"clean": 4.22, "with_it": 3.99}, "largest_move_of_a_slab_atom_Å": 0.31, "wavenumbers_cm-1": "1059i 158 225 261 320 397 415 429 541 573 663 701 772 826 863 1023 1065 1143 1192 1253 1378 2951 2986 3016", "structure_Å": "C1 0.00 0.00 1.44; H2 0.21 -0.16 2.51; N3 -1.22 0.88 1.26; C4 -1.69 1.78 2.24; H5 -1.31 1.62 3.25; C6 -2.70 2.71 1.95; H7 -3.01 3.26 2.85; H8 -3.91 1.84 1.56; Al(s) 1.50 0.59 0.10; Al(s) -0.05 -1.64 0.13; Al(s) -0.84 2.16 -0.21; Al(s) -2.42 -0.03 -0.07; Al(s) -3.13 3.68 0.15; Al(s) -4.83 1.37 0.07"}}, "run_times": ["a search for a fragment's poses with the learned potential PET-MAD (92 atoms): 324 s on 16 vCPUs (Intel Xeon).", "a search for a step's saddles with the learned potential PET-MAD (92 atoms): 1,969 s on 16 vCPUs (Intel Xeon).", "rev-vdW-DF2 search for a saddle and its ends in our DFT code, with the learned potential PET-MAD choosing the steps (92 atoms): 473 s on 16 vCPUs (Intel Xeon).", "rev-vdW-DF2 relaxation of a slab in our DFT code (84 atoms): 53 s on 16 vCPUs (Intel Xeon).", "rev-vdW-DF2 single point on a slab in our DFT code, with a search for lower electronic states, 3 runs (84 to 92 atoms): 25 to 516 s each on 16 vCPUs (AMD EPYC, Intel Xeon).", "r²SCAN+rVV10 single point on a slab in our DFT code, with a search for lower electronic states, 2 runs (84 to 92 atoms): 112 to 214 s each on 16 vCPUs (AMD EPYC, Intel Xeon).", "optB88-vdW single point on a slab in our DFT code, with a search for lower electronic states, 2 runs (84 to 92 atoms): 37 to 64 s each on 16 vCPUs (AMD EPYC, Intel Xeon).", "RPBE single point on a slab in our DFT code, with a search for lower electronic states, 2 runs (84 to 92 atoms): 58 to 93 s each on 16 vCPUs (Intel Xeon).", "searches for saddles and their ends with a learned potential, and not DFT (92 atoms): 17 s on one shared H100.", "rev-vdW-DF2 force constants of an adsorbate by finite differences in our DFT code, 2 runs (92 atoms): 273 to 565 s each on 16 vCPUs (AMD EPYC, Intel Xeon)."]}